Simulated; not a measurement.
{"formula": "MgO", "space_group": "Pm-3m", "property": "infrared spectrum", "method": {"name": "r²SCAN, from the harmonic vibrations at Γ and the Born charges", "program": "dft", "known_error": "In our tests of r²SCAN on 200 measured infrared and Raman lines of 41 crystals, half of the frequencies were within 1.6% and nine in ten within 7%, soft ones worst, but no intensity was compared with a measurement."}, "notes": ["By symmetry, the optical modes are T1u, seen in infrared spectra alone.", "The lines are at their harmonic, transverse frequencies. Stability away from Γ wasn't calculated. Intensities are areas, averaged over directions and for a mole of the formula as it's written. A relative one has the largest as 100. Only the main shares of the kinetic energy are given.", "The remaining notes are on the crystal's structure and ground state.", "The gap in r²SCAN is typically 20 to 30% too narrow, by our tests."], "structure": {"cell": {"a": 2.623}, "sites": [["Mg", "1a", 0, 0, 0], ["O", "1b", 0.5, 0.5, 0.5]], "relaxed_in": "r²SCAN", "starting_structure": "a calculated one from the Open Quantum Materials Database"}, "values": {"infrared_active_lines": 1, "strongest_line_cm-1": 120, "its_intensity_km_per_mol": 1386, "total_intensity_km_per_mol": 1386, "highest_polar_longitudinal_frequency_cm-1": 628, "lines": [{"frequency_cm-1": 120, "symmetry": "T1u", "relative_intensity": 100, "raman_active": false, "kinetic_energy": "O 60%, Mg 40%"}]}, "measured": ["Measured on MgO (phase not stated): zone-centre LO phonon 725 cm⁻¹ (85 K, from zero of dielectric function, infrared reflectivity fit).", "Measured on MgO (cubic, Fm-3m): zone-centre LO phonon 718 cm⁻¹ (298 K).", "Measured on MgO (NaCl type, Fm-3m): zone-centre LO phonon 717 cm⁻¹ (infrared reflection analysis)."], "ground_state": {"method": "r²SCAN", "program": "dft", "energy_above_hull_meV_per_atom": 810, "magnetic_order": "none"}, "notes_on_the_results": {"notes": ["The Born charges, as means over directions and each element's atoms, are 2.14 for Mg and −2.14 for O. A flat surface's strongest phonon polariton, at which the permittivity is −1, lies at 555 cm⁻¹.", "The remaining notes are on the crystal's structure and ground state.", "The crystal lies 810 meV per atom above another structure of this formula, a measured one (COD 9006768) in space group Fm-3m."]}, "run_times": {"this_property": ["r²SCAN DFPT Γ-point phonons, permittivity and Born charges with their ground state (2 atoms, 500 k-points, further k-points of its own for the field's response): 6 s on 4 vCPUs (AMD EPYC)."]}}